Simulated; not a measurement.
{"formula": "La2Zn3Ge6", "space_group": "Cmcm", "property": "electric field gradients and quadrupole couplings", "method": {"name": "r²SCAN", "program": "dft", "known_error": "In our tests on 74 crystals, 83 quadrupole couplings of various elements lay typically 10% from the measured ones, and within 25% four times in five, though small ones can be far off."}, "notes": ["The gradients are for atoms at rest. Vzz is the tensor's principal value of largest size. A coupling is the size of eQVzz/h, for the isotope's tabulated quadrupole moment Q (Stone, IAEA, INDC(NDS)-0833, 2021). A site's number counts its element's sites in the structure's order."], "values": {"sites": {"La1": {"Vzz_1e21_V_per_m2": 3.94, "asymmetry": 0.57, "Vzz_axis": "along b", "isotope": "139La", "quadrupole_coupling_size_MHz": 19.6, "highest_NQR_line_MHz": 4.06}, "La2": {"Vzz_1e21_V_per_m2": 4.27, "asymmetry": 0.49, "Vzz_axis": "along b", "isotope": "139La", "quadrupole_coupling_size_MHz": 21.3, "highest_NQR_line_MHz": 4.44}, "Zn1": {"Vzz_1e21_V_per_m2": 2.28, "asymmetry": 0.03, "isotope": "67Zn", "quadrupole_coupling_size_MHz": 6.73, "highest_NQR_line_MHz": 2.02}, "Zn2": {"Vzz_1e21_V_per_m2": -2.39, "asymmetry": 0.07, "isotope": "67Zn", "quadrupole_coupling_size_MHz": 7.05, "highest_NQR_line_MHz": 2.11}, "Ge1": {"Vzz_1e21_V_per_m2": 4.43, "asymmetry": 0.24, "isotope": "73Ge", "quadrupole_coupling_size_MHz": 21.0, "highest_NQR_line_MHz": 3.49}, "Ge2": {"Vzz_1e21_V_per_m2": 5.25, "asymmetry": 0.15, "isotope": "73Ge", "quadrupole_coupling_size_MHz": 24.9, "highest_NQR_line_MHz": 4.14}, "Ge3": {"Vzz_1e21_V_per_m2": -6.31, "asymmetry": 0.1, "isotope": "73Ge", "quadrupole_coupling_size_MHz": 29.9, "highest_NQR_line_MHz": 4.98}}}, "structure": {"cell": {"a": 6.005, "b": 24.912, "c": 6}, "sites": [["La", "4c", 0, 0.1057, 0.25], ["La", "4c", 0, 0.3943, 0.25], ["Zn", "4c", 0, 0.6615, 0.25], ["Zn", "8e", 0.2405, 0, 0], ["Ge", "4c", 0, 0.5583, 0.25], ["Ge", "4c", 0, 0.9361, 0.25], ["Ge", "16h", 0.2126, 0.202, 0.5376]], "relaxed_in": "r²SCAN", "starting_structure": "a measured one from the Crystallography Open Database"}, "ground_state": {"method": "r²SCAN", "program": "dft", "energy_above_hull_meV_per_atom": 0, "magnetic_order": "none"}, "notes_on_the_results": {"notes": ["At Zn1, Zn2, Ge1, Ge2 and Ge3, a coarser mesh of k-points may change the gradient by up to a quarter, or by 0.04 × 10²¹ V/m² where it is small."]}, "run_times": {"this_property": ["r²SCAN single point with electric field gradients, 2 runs (22 atoms): 18 s (196 k-points) and 29 s (448 k-points) on 16 vCPUs (AMD EPYC)."]}}